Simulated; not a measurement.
{"material": "Mo on AlN(10-10)", "family": "contacts to nitride semiconductors", "design": {"semiconductor": "AlN", "face": "(10-10)", "contact": "Mo"}, "name": "Mo on AlN(10-10)", "semiconductor": "AlN", "semiconductor_face": "(10-10)", "contact": "Mo", "contact_structure": "bcc", "contact_space_group": "Im-3m", "spin": "none, so any magnetic order is left out", "terminating_element": null, "segregated_element": null, "method": "Periodic cells of alternating semiconductor and contact, each with two interfaces and its own orientation of the contact, which takes the strain. The learned potential PET-MAD chose each cell's endings and arrangement. Our DFT code then relaxed all but the semiconductor's middle in r²SCAN (PAW, 480 eV). A barrier joins r²SCAN's Fermi level to the bulk's HSE06 band edges through the electrostatic potential in that middle, with spin–orbit coupling in the valence edge. It and the interface energy are means of the cell's two interfaces. The interface energy is against the bulk semiconductor and the strained contact, whose strain energy is the learned potential's, at the chemical potentials given, which are in the middle of any range that is left free, and against the pure element for any added atoms. That with no reservoir has each cell at the potentials that favour it least, of those that the two crystals allow. A relaxation has settled once its forces are under 0.12 eV/Å and the next step promises under 0.03 eV, or once they are under 0.35 eV/Å and two steps have gained under 0.03 eV.", "check_against_measurements": {"summary": "This method failed its comparison with measurements on such contacts. Against published electron barriers of 13 contacts on GaN and AlN, it was 1.16 eV off (root mean square), though studies of n-type and p-type layers differ by more than that among themselves. Within one study, the difference between two contacts was 1.00 eV off, which is worse than the 0.42 eV of predicting none. AlGaN₂, BN, most compounds and interface energies are unchecked. That comparison came before the search was made to favour stoichiometric faces, and a rerun of most of its cases was still worse than predicting none. The calculated gaps of GaN and AlN are 3.15 and 5.61 eV, against a measured 3.43 (Liu et al., MRS Proceedings) and 6.02 (Physical Review B 82, 075208, 2010). So these values are this method's, and aren't known to be a real contact's.", "properties": {}}, "notes": ["every interface is clean and at 0 K; the search lets the outer 3 to 4 Å of each crystal mix, which for a reactive metal can take up most or all of the contact, as that may be only 11 Å thick", "the search is short and can miss the lowest arrangement, and the barriers have no image lowering or band bending", "the k-mesh is shifted to leave out the zone's centre, so states at a band's very edge aren't sampled; a negative barrier means that the Fermi level lies in the band, and its size is rough", "VASP supplied the band edges' small steps from the k-mesh to the true extrema, and the spin–orbit shift", "in choosing the cells, any more or less N than a stoichiometric face has was priced at whichever end of the semiconductor's range of chemical potentials favours it least"], "electron_barrier_eV": 2.73, "hole_barrier_eV": 2.88, "hse06_band_gap_eV": 5.61, "interface_energy_J_per_m2": 2.83, "interface_energy_with_no_reservoir_J_per_m2": 2.83, "values_are": "means over the cells", "cells_without_a_result": 0, "barrier_standard_error_eV": 0.19, "barrier_standard_error_is": "from the 0.27 eV by which such a contact's cells usually scatter", "chemical_potentials_against_the_elements_eV": {"Al": -1.63, "N": -1.63, "Mo": 0.0}, "cells": [{"contact_face": "(310)", "contact_strains_percent": [-0.2, -1.4], "area_angstrom2": 61.8, "formula": "Al72Mo48N72", "electron_barrier_eV": 2.71, "hole_barrier_eV": 2.9, "interface_energy_J_per_m2": 2.81, "rough_electron_barriers_at_the_semiconductors_upper_and_lower_faces_from_the_field_in_its_middle_eV": [2.78, 2.64], "k_mesh": [4, 4, 1], "largest_force_eV_per_angstrom": 0.065, "relaxation_settled": true, "thickest_mixed_layer_angstrom": 0.0, "contact_atoms": 48, "contact_atoms_over_3.6_angstrom_from_the_semiconductors": 32, "structure_from_the_learned_potential": {"lattice_angstrom": [[6.212, 0.0, 0.0], [0.0, 9.947, 0.0], [-1.662, 0.05, 37.199]], "species": ["Mo", "Mo", "Mo", "Mo", "Mo", "Mo", "Mo", "Mo", "Mo", "Mo", "Mo", "Mo", "Mo", "Mo", "Mo", "Mo", "Al", "Al", "Al", "Al", "N", "N", "N", "N", "N", "N", "N", "N", "Al", "Al", "Al", "Al", "Al", "Al", "Al", "Al", "N", "N", "N", "N", "N", "N", "N", "N", "Al", "Al", "Al", "Al", "Al", "N", "Al", "N", "Al", "N", "Al", "N", "Al", "N", "Al", "N", "Al", "N", "Al", "N", "Al", "N", "Al", "N", "Al", "N", "Al", "N", "Al", "N", "Al", "N", "Al", "N", "Al", "N", "Al", "N", "Al", "N", "Al", "N", "Al", "N", "Al", "N", "Al", "N", "Al", "N", "Al", "N", "Al", "N", "Al", "N", "Al", "N", "Al", "N", "Al", "N", "Al", "N", "Al", "N", "Al", "N", "Al", "N", "Al", "N", "Al", "N", "Al", "N", "Al", "N", "Al", "N", "Al", "N", "Al", "N", "Al", "Al", "Al", "Al", "N", "N", "N", "N", "N", "N", "N", "N", "Al", "Al", "Al", "Al", "Al", "Al", "Al", "Al", "N", "N", "N", "N", "N", "N", "N", "N", "Al", "Al", "Al", "Al", "Mo", "Mo", "Mo", "Mo", "Mo", "Mo", "Mo", "Mo", "Mo", "Mo", "Mo", "Mo", "Mo", "Mo", "Mo", "Mo", "Mo", "Mo", "Mo", "Mo", "Mo", "Mo", "Mo", "Mo", "Mo", "Mo", "Mo", "Mo", "Mo", "Mo", "Mo", "Mo"], "cartesian_positions_angstrom": [[3.855, 4.1, -16.134], [0.749, 4.1, -16.134], [2.365, 9.072, -16.136], [5.471, 9.072, -16.136], [2.322, 2.099, -15.099], [5.428, 2.099, -15.099], [3.895, 7.072, -15.098], [0.789, 7.072, -15.098], [0.855, 10.007, -14.099], [3.961, 10.007, -14.099], [5.36, 5.031, -14.098], [2.254, 5.031, -14.098], [0.544, 3.131, -13.166], [3.65, 3.131, -13.166], [2.564, 8.101, -13.169], [5.67, 8.101, -13.169], [3.125, 9.991, -11.256], [0.019, 9.991, -11.256], [6.188, 5.016, -11.256], [3.082, 5.016, -11.256], [6.141, 8.065, -11.18], [3.036, 8.065, -11.18], [0.071, 3.091, -11.178], [3.177, 3.091, -11.178], [4.633, 5.58, -10.336], [4.68, 0.606, -10.336], [1.528, 5.58, -10.336], [1.575, 0.606, -10.336], [4.597, 7.466, -10.292], [1.491, 7.466, -10.292], [4.72, 2.492, -10.29], [1.614, 2.492, -10.29], [4.663, 9.952, -8.511], [4.653, 4.978, -8.511], [1.547, 4.978, -8.511], [1.557, 9.952, -8.511], [1.532, 8.056, -8.523], [4.678, 3.082, -8.522], [4.638, 8.056, -8.523], [1.572, 3.082, -8.522], [3.11, 0.598, -7.634], [3.099, 5.571, -7.634], [6.205, 5.571, -7.634], [0.004, 0.598, -7.634], [0.015, 2.495, -7.61], [6.195, 7.468, -7.611], [3.089, 7.468, -7.611], [3.121, 2.495, -7.61], [3.106, 0.013, -5.821], [3.103, 8.062, -5.834], [3.106, 4.987, -5.821], [3.108, 3.088, -5.834], [6.212, 0.013, -5.821], [6.209, 8.062, -5.834], [6.212, 4.987, -5.821], [6.214, 3.088, -5.834], [1.553, 7.475, -4.931], [1.553, 5.576, -4.931], [1.553, 2.501, -4.931], [1.553, 0.602, -4.931], [4.659, 7.475, -4.931], [4.659, 5.576, -4.931], [4.659, 2.501, -4.931], [4.659, 0.602, -4.931], [4.659, 0.014, -3.138], [4.659, 8.062, -3.138], [4.659, 4.988, -3.138], [4.659, 3.089, -3.138], [1.553, 0.014, -3.138], [1.553, 8.062, -3.138], [1.553, 4.988, -3.138], [1.553, 3.089, -3.138], [3.106, 7.475, -2.242], [3.106, 5.576, -2.242], [3.106, 2.501, -2.242], [3.106, 0.602, -2.242], [6.212, 7.475, -2.242], [6.212, 5.576, -2.242], [6.212, 2.501, -2.242], [6.212, 0.602, -2.242], [6.212, 0.014, -0.448], [6.212, 8.062, -0.448], [6.212, 4.988, -0.448], [6.212, 3.089, -0.448], [3.106, 0.014, -0.448], [3.106, 8.062, -0.448], [3.106, 4.988, -0.448], [3.106, 3.089, -0.448], [4.659, 7.475, 0.448], [4.659, 5.576, 0.448], [4.659, 2.501, 0.448], [4.659, 0.602, 0.448], [1.553, 7.475, 0.448], [1.553, 5.576, 0.448], [1.553, 2.501, 0.448], [1.553, 0.602, 0.448], [1.553, 0.014, 2.242], [1.553, 8.062, 2.242], [1.553, 4.988, 2.242], [1.553, 3.089, 2.242], [4.659, 0.014, 2.242], [4.659, 8.062, 2.242], [4.659, 4.988, 2.242], [4.659, 3.089, 2.242], [6.212, 7.475, 3.138], [6.212, 5.576, 3.138], [6.212, 2.501, 3.138], [6.212, 0.602, 3.138], [3.106, 7.475, 3.138], [3.106, 5.576, 3.138], [3.106, 2.501, 3.138], [3.106, 0.602, 3.138], [3.106, 0.014, 4.931], [3.106, 8.062, 4.931], [3.106, 4.988, 4.931], [3.106, 3.089, 4.931], [6.212, 0.014, 4.931], [6.212, 8.062, 4.931], [6.212, 4.988, 4.931], [6.212, 3.089, 4.931], [1.554, 7.475, 5.823], [1.551, 5.576, 5.832], [1.553, 2.5, 5.823], [1.554, 0.602, 5.834], [4.66, 7.475, 5.823], [4.657, 5.576, 5.832], [4.659, 2.5, 5.823], [4.66, 0.602, 5.834], [4.651, 4.984, 7.608], [1.546, 4.983, 7.608], [4.668, 9.957, 7.612], [1.562, 9.957, 7.612], [1.558, 8.061, 7.633], [4.664, 8.061, 7.633], [1.551, 3.087, 7.634], [4.657, 3.087, 7.634], [6.202, 5.574, 8.517], [3.096, 5.574, 8.517], [3.117, 0.599, 8.522], [0.011, 0.599, 8.522], [0.007, 7.471, 8.516], [3.112, 7.471, 8.517], [6.21, 2.496, 8.517], [3.104, 2.496, 8.517], [6.178, 4.99, 10.279], [3.072, 4.99, 10.279], [3.142, 9.959, 10.29], [0.036, 9.959, 10.29], [0.022, 8.065, 10.342], [3.093, 3.098, 10.34], [6.199, 3.098, 10.34], [3.128, 8.065, 10.342], [4.692, 0.638, 11.18], [1.586, 0.638, 11.18], [4.628, 5.607, 11.19], [1.522, 5.608, 11.19], [1.539, 2.558, 11.296], [4.645, 2.558, 11.296], [1.576, 7.522, 11.301], [4.682, 7.522, 11.301], [0.908, 5.115, 13.079], [4.014, 5.115, 13.079], [2.033, 0.158, 13.1], [5.139, 0.158, 13.1], [3.72, 8.171, 13.994], [0.614, 8.171, 13.994], [2.277, 3.188, 14.02], [5.383, 3.188, 14.02], [5.335, 6.118, 14.989], [2.229, 6.118, 14.989], [3.778, 1.146, 15.009], [0.672, 1.146, 15.009], [3.81, 4.116, 16.046], [0.704, 4.116, 16.046], [5.306, 9.085, 16.044], [2.2, 9.085, 16.044], [3.784, 7.118, 17.039], [0.678, 7.118, 17.039], [5.332, 2.142, 17.049], [2.226, 2.142, 17.049], [5.335, 5.133, 18.04], [2.229, 5.133, 18.04], [0.672, 0.157, 18.044], [3.778, 0.157, 18.044], [0.67, 3.134, 19.063], [3.776, 3.134, 19.063], [2.227, 8.106, 19.06], [5.333, 8.106, 19.06], [2.221, 1.149, 20.069], [5.327, 1.149, 20.069], [3.779, 6.124, 20.068], [0.674, 6.124, 20.068]]}, "structure_relaxed_in_r2scan": {"lattice_angstrom": [[6.212, 0.0, 0.0], [0.0, 9.947, 0.0], [-1.631, 0.062, 37.152]], "species": ["Mo", "Mo", "Mo", "Mo", "Mo", "Mo", "Mo", "Mo", "Mo", "Mo", "Mo", "Mo", "Mo", "Mo", "Mo", "Mo", "Al", "Al", "Al", "Al", "N", "N", "N", "N", "N", "N", "N", "N", "Al", "Al", "Al", "Al", "Al", "Al", "Al", "Al", "N", "N", "N", "N", "N", "N", "N", "N", "Al", "Al", "Al", "Al", "Al", "N", "Al", "N", "Al", "N", "Al", "N", "Al", "N", "Al", "N", "Al", "N", "Al", "N", "Al", "N", "Al", "N", "Al", "N", "Al", "N", "Al", "N", "Al", "N", "Al", "N", "Al", "N", "Al", "N", "Al", "N", "Al", "N", "Al", "N", "Al", "N", "Al", "N", "Al", "N", "Al", "N", "Al", "N", "Al", "N", "Al", "N", "Al", "N", "Al", "N", "Al", "N", "Al", "N", "Al", "N", "Al", "N", "Al", "N", "Al", "N", "Al", "N", "Al", "N", "Al", "N", "Al", "N", "Al", "N", "Al", "Al", "Al", "Al", "N", "N", "N", "N", "N", "N", "N", "N", "Al", "Al", "Al", "Al", "Al", "Al", "Al", "Al", "N", "N", "N", "N", "N", "N", "N", "N", "Al", "Al", "Al", "Al", "Mo", "Mo", "Mo", "Mo", "Mo", "Mo", "Mo", "Mo", "Mo", "Mo", "Mo", "Mo", "Mo", "Mo", "Mo", "Mo", "Mo", "Mo", "Mo", "Mo", "Mo", "Mo", "Mo", "Mo", "Mo", "Mo", "Mo", "Mo", "Mo", "Mo", "Mo", "Mo"], "cartesian_positions_angstrom": [[3.847, 4.148, -16.12], [0.741, 4.148, -16.12], [2.346, 9.12, -16.121], [5.452, 9.12, -16.121], [2.271, 2.146, -15.083], [5.377, 2.146, -15.083], [3.921, 7.12, -15.084], [0.815, 7.12, -15.084], [0.781, 10.068, -14.088], [3.887, 10.068, -14.088], [5.41, 5.094, -14.085], [2.304, 5.094, -14.085], [0.489, 3.107, -13.155], [3.594, 3.107, -13.155], [2.606, 8.082, -13.152], [5.712, 8.082, -13.152], [3.161, 10.015, -11.284], [0.055, 10.015, -11.284], [6.162, 5.042, -11.283], [3.056, 5.042, -11.283], [6.145, 8.067, -11.164], [3.039, 8.067, -11.164], [0.069, 3.094, -11.165], [3.175, 3.094, -11.165], [4.611, 5.588, -10.326], [4.711, 0.614, -10.326], [1.505, 5.588, -10.326], [1.605, 0.614, -10.326], [4.596, 7.468, -10.296], [1.49, 7.468, -10.296], [4.724, 2.494, -10.297], [1.618, 2.494, -10.297], [4.674, 9.958, -8.53], [4.646, 4.985, -8.53], [1.54, 4.985, -8.53], [1.568, 9.958, -8.53], [1.535, 8.062, -8.514], [4.678, 3.089, -8.515], [4.641, 8.062, -8.514], [1.572, 3.089, -8.515], [3.12, 0.601, -7.63], [3.094, 5.574, -7.63], [6.2, 5.574, -7.63], [0.014, 0.601, -7.63], [0.016, 2.499, -7.618], [6.196, 7.472, -7.618], [3.091, 7.472, -7.618], [3.122, 2.499, -7.618], [3.108, 0.014, -5.831], [3.104, 8.062, -5.83], [3.104, 4.988, -5.831], [3.108, 3.089, -5.83], [6.214, 0.014, -5.831], [6.21, 8.062, -5.83], [6.21, 4.988, -5.831], [6.214, 3.089, -5.83], [1.553, 7.475, -4.931], [1.553, 5.576, -4.931], [1.553, 2.501, -4.931], [1.553, 0.602, -4.931], [4.659, 7.475, -4.931], [4.659, 5.576, -4.931], [4.659, 2.501, -4.931], [4.659, 0.602, -4.931], [4.659, 0.014, -3.138], [4.659, 8.062, -3.138], [4.659, 4.988, -3.138], [4.659, 3.089, -3.138], [1.553, 0.014, -3.138], [1.553, 8.062, -3.138], [1.553, 4.988, -3.138], [1.553, 3.089, -3.138], [3.106, 7.475, -2.242], [3.106, 5.576, -2.242], [3.106, 2.501, -2.242], [3.106, 0.602, -2.242], [6.212, 7.475, -2.242], [6.212, 5.576, -2.242], [6.212, 2.501, -2.242], [6.212, 0.602, -2.242], [6.212, 0.014, -0.448], [6.212, 8.062, -0.448], [6.212, 4.988, -0.448], [6.212, 3.089, -0.448], [3.106, 0.014, -0.448], [3.106, 8.062, -0.448], [3.106, 4.988, -0.448], [3.106, 3.089, -0.448], [4.659, 7.475, 0.448], [4.659, 5.576, 0.448], [4.659, 2.501, 0.448], [4.659, 0.602, 0.448], [1.553, 7.475, 0.448], [1.553, 5.576, 0.448], [1.553, 2.501, 0.448], [1.553, 0.602, 0.448], [1.553, 0.014, 2.242], [1.553, 8.062, 2.242], [1.553, 4.988, 2.242], [1.553, 3.089, 2.242], [4.659, 0.014, 2.242], [4.659, 8.062, 2.242], [4.659, 4.988, 2.242], [4.659, 3.089, 2.242], [6.212, 7.475, 3.138], [6.212, 5.576, 3.138], [6.212, 2.501, 3.138], [6.212, 0.602, 3.138], [3.106, 7.475, 3.138], [3.106, 5.576, 3.138], [3.106, 2.501, 3.138], [3.106, 0.602, 3.138], [3.106, 0.014, 4.931], [3.106, 8.062, 4.931], [3.106, 4.988, 4.931], [3.106, 3.089, 4.931], [6.212, 0.014, 4.931], [6.212, 8.062, 4.931], [6.212, 4.988, 4.931], [6.212, 3.089, 4.931], [1.552, 7.476, 5.832], [1.551, 5.577, 5.828], [1.553, 2.501, 5.832], [1.554, 0.603, 5.829], [4.658, 7.476, 5.832], [4.657, 5.577, 5.828], [4.659, 2.501, 5.832], [4.66, 0.603, 5.829], [4.646, 4.986, 7.616], [1.54, 4.986, 7.616], [4.668, 9.96, 7.619], [1.562, 9.96, 7.619], [1.548, 8.063, 7.629], [4.654, 8.063, 7.629], [1.555, 3.089, 7.629], [4.661, 3.089, 7.629], [6.195, 5.58, 8.51], [3.089, 5.58, 8.51], [3.118, 0.604, 8.515], [0.012, 0.604, 8.515], [-0.007, 7.477, 8.533], [3.099, 7.477, 8.533], [6.215, 2.501, 8.533], [3.109, 2.501, 8.533], [6.158, 4.994, 10.289], [3.052, 4.994, 10.289], [3.148, 9.966, 10.299], [0.043, 9.966, 10.299], [-0.013, 8.078, 10.328], [3.113, 3.107, 10.325], [6.219, 3.107, 10.325], [3.093, 8.078, 10.328], [4.702, 0.649, 11.171], [1.597, 0.649, 11.171], [4.604, 5.618, 11.17], [1.498, 5.619, 11.17], [1.56, 2.571, 11.306], [4.666, 2.571, 11.306], [1.54, 7.537, 11.309], [4.646, 7.537, 11.309], [0.996, 5.099, 13.086], [4.102, 5.099, 13.086], [1.99, 0.134, 13.105], [5.096, 0.134, 13.105], [3.763, 8.125, 14.009], [0.657, 8.125, 14.009], [2.28, 3.152, 14.027], [5.386, 3.152, 14.027], [5.383, 6.097, 15.004], [2.277, 6.097, 15.004], [3.768, 1.123, 15.015], [0.662, 1.123, 15.015], [3.817, 4.106, 16.07], [0.711, 4.106, 16.07], [5.327, 9.077, 16.067], [2.221, 9.077, 16.067], [3.805, 7.112, 17.046], [0.699, 7.112, 17.046], [5.34, 2.136, 17.049], [2.234, 2.136, 17.049], [5.34, 5.142, 18.036], [2.234, 5.142, 18.036], [0.696, 0.168, 18.04], [3.802, 0.168, 18.04], [0.69, 3.168, 19.053], [3.796, 3.168, 19.053], [2.24, 8.14, 19.05], [5.346, 8.14, 19.05], [2.233, 1.204, 20.041], [5.339, 1.204, 20.041], [3.804, 6.177, 20.041], [0.698, 6.177, 20.041]]}}, {"contact_face": "(110)", "contact_strains_percent": [3.2, -5.2], "area_angstrom2": 61.8, "formula": "Al72Mo54N72", "electron_barrier_eV": 2.75, "hole_barrier_eV": 2.86, "interface_energy_J_per_m2": 2.85, "k_mesh": [6, 2, 1], "largest_force_eV_per_angstrom": 0.113, "relaxation_settled": true, "thickest_mixed_layer_angstrom": 0.0, "contact_atoms": 54, "contact_atoms_over_3.6_angstrom_from_the_semiconductors": 36, "structure_from_the_learned_potential": {"lattice_angstrom": [[0.0, 4.974, 0.0], [-12.424, 0.0, 0.0], [2.603, -1.668, 38.055]], "species": ["Mo", "Mo", "Mo", "Mo", "Mo", "Mo", "Mo", "Mo", "Mo", "Mo", "Mo", "Mo", "Mo", "Mo", "Mo", "Mo", "Mo", "Mo", "N", "N", "Al", "Al", "Al", "Al", "N", "N", "Al", "Al", "Al", "N", "N", "N", "Al", "N", "N", "N", "N", "Al", "Al", "Al", "N", "Al", "N", "N", "N", "N", "Al", "Al", "Al", "Al", "Al", "N", "Al", "N", "Al", "N", "Al", "N", "Al", "N", "Al", "N", "Al", "N", "Al", "N", "Al", "N", "Al", "N", "Al", "N", "Al", "N", "Al", "N", "Al", "N", "Al", "N", "Al", "N", "Al", "N", "Al", "N", "Al", "N", "Al", "N", "Al", "N", "Al", "N", "Al", "N", "Al", "N", "Al", "N", "Al", "N", "Al", "N", "Al", "N", "Al", "N", "Al", "N", "Al", "N", "Al", "N", "Al", "N", "Al", "N", "Al", "N", "Al", "N", "Al", "N", "Al", "N", "Al", "N", "Al", "N", "Al", "Al", "Al", "Al", "N", "N", "N", "N", "Al", "N", "Al", "Al", "Al", "N", "N", "N", "Al", "N", "N", "N", "N", "Al", "Al", "Al", "N", "N", "Al", "Al", "Al", "Al", "N", "N", "Mo", "Mo", "Mo", "Mo", "Mo", "Mo", "Mo", "Mo", "Mo", "Mo", "Mo", "Mo", "Mo", "Mo", "Mo", "Mo", "Mo", "Mo", "Mo", "Mo", "Mo", "Mo", "Mo", "Mo", "Mo", "Mo", "Mo", "Mo", "Mo", "Mo", "Mo", "Mo", "Mo", "Mo", "Mo", "Mo"], "cartesian_positions_angstrom": [[-6.782, 1.27, -15.653], [-9.556, 0.693, -15.655], [-8.132, 3.444, -15.644], [-10.91, 2.891, -15.641], [-12.279, 0.134, -15.641], [-1.266, 2.358, -15.634], [-2.611, 4.559, -15.626], [-4.031, 1.825, -15.614], [-5.35, 4.008, -15.605], [-7.455, 4.97, -13.609], [-4.688, 0.483, -13.522], [-1.914, 0.891, -13.519], [-10.215, 4.258, -13.51], [-11.596, 1.495, -13.445], [-0.564, 3.656, -13.423], [-8.826, 2.138, -13.371], [-3.269, 3.147, -13.213], [-6.106, 2.716, -13.17], [-9.329, 3.134, -11.34], [-0.011, 3.091, -11.308], [-9.276, 0.075, -11.187], [-12.415, 4.995, -11.188], [-6.186, 4.97, -11.156], [-3.109, 4.98, -11.149], [-3.122, 3.107, -11.142], [-6.2, 3.074, -11.143], [-10.872, 2.532, -10.394], [-1.542, 2.501, -10.349], [-7.787, 2.51, -10.349], [-10.86, 0.631, -10.317], [-1.545, 0.615, -10.308], [-7.749, 0.611, -10.283], [-4.652, 2.474, -10.282], [-4.65, 0.593, -10.27], [-10.873, 3.094, -8.584], [-1.545, 3.085, -8.55], [-7.78, 3.083, -8.55], [-10.87, 4.99, -8.506], [-1.55, 4.979, -8.494], [-7.768, 4.976, -8.481], [-4.661, 3.074, -8.504], [-4.658, 4.963, -8.466], [-12.42, 0.603, -7.628], [-9.324, 0.604, -7.623], [-3.1, 0.596, -7.617], [-6.216, 0.595, -7.613], [-12.418, 2.503, -7.638], [-9.33, 2.503, -7.635], [-6.224, 2.493, -7.618], [-3.095, 2.495, -7.617], [-6.213, 0.01, -5.812], [-6.216, 3.086, -5.835], [-3.103, 0.011, -5.814], [-3.103, 3.087, -5.834], [0.002, 0.015, -5.822], [0.002, 3.089, -5.846], [-9.319, 0.014, -5.819], [-9.321, 3.088, -5.845], [-7.765, 2.501, -4.931], [-7.765, 0.602, -4.931], [-4.659, 2.501, -4.931], [-4.659, 0.602, -4.931], [-1.553, 2.501, -4.931], [-1.553, 0.602, -4.931], [-10.871, 2.501, -4.931], [-10.871, 0.602, -4.931], [-4.659, 0.014, -3.138], [-4.659, 3.089, -3.138], [-1.553, 0.014, -3.138], [-1.553, 3.089, -3.138], [-10.871, 0.014, -3.138], [-10.871, 3.089, -3.138], [-7.765, 0.014, -3.138], [-7.765, 3.089, -3.138], [-6.212, 2.501, -2.242], [-6.212, 0.602, -2.242], [-3.106, 2.501, -2.242], [-3.106, 0.602, -2.242], [0.0, 2.501, -2.242], [0.0, 0.602, -2.242], [-9.318, 2.501, -2.242], [-9.318, 0.602, -2.242], [-3.106, 0.014, -0.448], [-3.106, 3.089, -0.448], [0.0, 0.014, -0.448], [0.0, 3.089, -0.448], [-9.318, 0.014, -0.448], [-9.318, 3.089, -0.448], [-6.212, 0.014, -0.448], [-6.212, 3.089, -0.448], [-4.659, 2.501, 0.448], [-4.659, 0.602, 0.448], [-1.553, 2.501, 0.448], [-1.553, 0.602, 0.448], [-10.871, 2.501, 0.448], [-10.871, 0.602, 0.448], [-7.765, 2.501, 0.448], [-7.765, 0.602, 0.448], [-1.553, 0.014, 2.242], [-1.553, 3.089, 2.242], [-10.871, 0.014, 2.242], [-10.871, 3.089, 2.242], [-7.765, 0.014, 2.242], [-7.765, 3.089, 2.242], [-4.659, 0.014, 2.242], [-4.659, 3.089, 2.242], [-3.106, 2.501, 3.138], [-3.106, 0.602, 3.138], [0.0, 2.501, 3.138], [0.0, 0.602, 3.138], [-9.318, 2.501, 3.138], [-9.318, 0.602, 3.138], [-6.212, 2.501, 3.138], [-6.212, 0.602, 3.138], [0.0, 0.014, 4.931], [0.0, 3.089, 4.931], [-9.318, 0.014, 4.931], [-9.318, 3.089, 4.931], [-6.212, 0.014, 4.931], [-6.212, 3.089, 4.931], [-3.106, 0.014, 4.931], [-3.106, 3.089, 4.931], [-1.554, 2.498, 5.812], [-1.557, 0.6, 5.835], [-10.868, 2.499, 5.813], [-10.868, 0.601, 5.834], [-7.763, 2.502, 5.822], [-7.762, 0.603, 5.846], [-4.66, 2.502, 5.819], [-4.662, 0.603, 5.845], [-10.858, 4.983, 7.617], [-1.564, 4.981, 7.619], [-4.669, 4.991, 7.636], [-7.756, 4.992, 7.638], [-1.555, 3.083, 7.613], [-10.862, 3.084, 7.616], [-4.662, 3.093, 7.622], [-7.758, 3.092, 7.627], [-12.42, 2.479, 8.466], [0.0, 0.59, 8.503], [-3.107, 2.492, 8.481], [-9.312, 2.495, 8.493], [-6.208, 2.506, 8.505], [-9.308, 0.601, 8.549], [-3.12, 0.599, 8.552], [-6.212, 0.61, 8.585], [-12.415, 4.964, 10.281], [-12.41, 3.083, 10.27], [-3.086, 3.099, 10.284], [-9.305, 3.104, 10.306], [-6.196, 3.122, 10.314], [-9.302, 4.991, 10.348], [-3.126, 5.0, 10.352], [-6.209, 5.023, 10.396], [-10.885, 0.624, 11.141], [-1.538, 0.59, 11.146], [-10.869, 2.499, 11.146], [-1.523, 2.488, 11.155], [-7.751, 2.512, 11.185], [-4.617, 2.567, 11.188], [-7.774, 0.609, 11.306], [-4.667, 0.651, 11.348], [-1.433, 0.227, 13.169], [-11.023, 0.655, 13.205], [-4.157, 4.62, 13.377], [-8.316, 1.161, 13.42], [-6.921, 3.967, 13.457], [-5.543, 1.764, 13.516], [-9.666, 3.365, 13.524], [-0.016, 2.963, 13.528], [-2.78, 2.478, 13.618], [-0.677, 1.51, 15.611], [-11.782, 4.301, 15.617], [-10.363, 2.061, 15.628], [-9.017, 4.835, 15.636], [-7.605, 2.612, 15.645], [-6.235, 0.398, 15.647], [-3.456, 0.95, 15.65], [-4.88, 3.171, 15.663], [-2.11, 3.747, 15.657], [-8.311, 1.236, 17.906], [-6.928, 4.001, 17.91], [-5.546, 1.793, 17.904], [-11.068, 0.686, 17.91], [-9.693, 3.445, 17.893], [-1.388, 0.148, 17.917], [-0.02, 2.903, 17.888], [-4.156, 4.563, 17.917], [-2.775, 2.358, 17.898], [-8.999, 4.831, 20.151], [-7.618, 2.621, 20.154], [-6.233, 0.417, 20.15], [-11.758, 4.273, 20.162], [-10.383, 2.066, 20.147], [-2.083, 3.732, 20.168], [-0.717, 1.516, 20.145], [-4.843, 3.183, 20.164], [-3.465, 0.976, 20.147]]}, "structure_relaxed_in_r2scan": {"lattice_angstrom": [[0.0, 4.974, 0.0], [-12.424, 0.0, 0.0], [2.594, -1.669, 38.096]], "species": ["Mo", "Mo", "Mo", "Mo", "Mo", "Mo", "Mo", "Mo", "Mo", "Mo", "Mo", "Mo", "Mo", "Mo", "Mo", "Mo", "Mo", "Mo", "N", "N", "Al", "Al", "Al", "Al", "N", "N", "Al", "Al", "Al", "N", "N", "N", "Al", "N", "N", "N", "N", "Al", "Al", "Al", "N", "Al", "N", "N", "N", "N", "Al", "Al", "Al", "Al", "Al", "N", "Al", "N", "Al", "N", "Al", "N", "Al", "N", "Al", "N", "Al", "N", "Al", "N", "Al", "N", "Al", "N", "Al", "N", "Al", "N", "Al", "N", "Al", "N", "Al", "N", "Al", "N", "Al", "N", "Al", "N", "Al", "N", "Al", "N", "Al", "N", "Al", "N", "Al", "N", "Al", "N", "Al", "N", "Al", "N", "Al", "N", "Al", "N", "Al", "N", "Al", "N", "Al", "N", "Al", "N", "Al", "N", "Al", "N", "Al", "N", "Al", "N", "Al", "N", "Al", "N", "Al", "N", "Al", "N", "Al", "Al", "Al", "Al", "N", "N", "N", "N", "Al", "N", "Al", "Al", "Al", "N", "N", "N", "Al", "N", "N", "N", "N", "Al", "Al", "Al", "N", "N", "Al", "Al", "Al", "Al", "N", "N", "Mo", "Mo", "Mo", "Mo", "Mo", "Mo", "Mo", "Mo", "Mo", "Mo", "Mo", "Mo", "Mo", "Mo", "Mo", "Mo", "Mo", "Mo", "Mo", "Mo", "Mo", "Mo", "Mo", "Mo", "Mo", "Mo", "Mo", "Mo", "Mo", "Mo", "Mo", "Mo", "Mo", "Mo", "Mo", "Mo"], "cartesian_positions_angstrom": [[-6.78, 1.249, -15.69], [-9.54, 0.675, -15.704], [-8.136, 3.422, -15.682], [-10.905, 2.878, -15.689], [-12.266, 0.122, -15.687], [-1.25, 2.347, -15.68], [-2.602, 4.549, -15.664], [-4.021, 1.809, -15.666], [-5.346, 3.992, -15.652], [-7.44, 4.936, -13.633], [-4.681, 0.47, -13.563], [-1.916, 0.902, -13.567], [-10.225, 4.239, -13.555], [-11.571, 1.489, -13.514], [-0.566, 3.64, -13.438], [-8.801, 2.127, -13.392], [-3.28, 3.135, -13.23], [-6.082, 2.704, -13.212], [-9.329, 3.121, -11.334], [-0.016, 3.115, -11.281], [-9.273, 0.082, -11.214], [-12.406, 5.018, -11.211], [-6.186, 4.985, -11.177], [-3.105, 5.006, -11.172], [-3.126, 3.123, -11.14], [-6.201, 3.084, -11.144], [-10.874, 2.538, -10.401], [-1.544, 2.517, -10.359], [-7.784, 2.514, -10.358], [-10.851, 0.642, -10.3], [-1.538, 0.634, -10.295], [-7.75, 0.619, -10.266], [-4.658, 2.486, -10.295], [-4.649, 0.608, -10.259], [-10.871, 3.103, -8.566], [-1.547, 3.097, -8.536], [-7.779, 3.09, -8.536], [-10.868, 5.0, -8.52], [-1.548, 4.992, -8.511], [-7.767, 4.985, -8.495], [-4.661, 3.083, -8.496], [-4.657, 4.975, -8.485], [-12.419, 0.61, -7.62], [-9.323, 0.608, -7.612], [-3.098, 0.602, -7.61], [-6.214, 0.599, -7.605], [-12.417, 2.51, -7.645], [-9.329, 2.506, -7.641], [-6.223, 2.497, -7.627], [-3.096, 2.501, -7.626], [-6.213, 0.011, -5.821], [-6.215, 3.087, -5.826], [-3.104, 0.013, -5.824], [-3.104, 3.088, -5.826], [0.001, 0.016, -5.831], [0.002, 3.089, -5.837], [-9.32, 0.015, -5.827], [-9.32, 3.089, -5.835], [-7.765, 2.501, -4.931], [-7.765, 0.602, -4.931], [-4.659, 2.501, -4.931], [-4.659, 0.602, -4.931], [-1.553, 2.501, -4.931], [-1.553, 0.602, -4.931], [-10.871, 2.501, -4.931], [-10.871, 0.602, -4.931], [-4.659, 0.014, -3.138], [-4.659, 3.089, -3.138], [-1.553, 0.014, -3.138], [-1.553, 3.089, -3.138], [-10.871, 0.014, -3.138], [-10.871, 3.089, -3.138], [-7.765, 0.014, -3.138], [-7.765, 3.089, -3.138], [-6.212, 2.501, -2.242], [-6.212, 0.602, -2.242], [-3.106, 2.501, -2.242], [-3.106, 0.602, -2.242], [0.0, 2.501, -2.242], [0.0, 0.602, -2.242], [-9.318, 2.501, -2.242], [-9.318, 0.602, -2.242], [-3.106, 0.014, -0.448], [-3.106, 3.089, -0.448], [0.0, 0.014, -0.448], [0.0, 3.089, -0.448], [-9.318, 0.014, -0.448], [-9.318, 3.089, -0.448], [-6.212, 0.014, -0.448], [-6.212, 3.089, -0.448], [-4.659, 2.501, 0.448], [-4.659, 0.602, 0.448], [-1.553, 2.501, 0.448], [-1.553, 0.602, 0.448], [-10.871, 2.501, 0.448], [-10.871, 0.602, 0.448], [-7.765, 2.501, 0.448], [-7.765, 0.602, 0.448], [-1.553, 0.014, 2.242], [-1.553, 3.089, 2.242], [-10.871, 0.014, 2.242], [-10.871, 3.089, 2.242], [-7.765, 0.014, 2.242], [-7.765, 3.089, 2.242], [-4.659, 0.014, 2.242], [-4.659, 3.089, 2.242], [-3.106, 2.501, 3.138], [-3.106, 0.602, 3.138], [0.0, 2.501, 3.138], [0.0, 0.602, 3.138], [-9.318, 2.501, 3.138], [-9.318, 0.602, 3.138], [-6.212, 2.501, 3.138], [-6.212, 0.602, 3.138], [0.0, 0.014, 4.931], [0.0, 3.089, 4.931], [-9.318, 0.014, 4.931], [-9.318, 3.089, 4.931], [-6.212, 0.014, 4.931], [-6.212, 3.089, 4.931], [-3.106, 0.014, 4.931], [-3.106, 3.089, 4.931], [-1.554, 2.498, 5.821], [-1.556, 0.601, 5.827], [-10.868, 2.499, 5.823], [-10.868, 0.602, 5.825], [-7.763, 2.503, 5.831], [-7.762, 0.603, 5.836], [-4.66, 2.502, 5.828], [-4.661, 0.602, 5.836], [-10.861, 4.988, 7.624], [-1.564, 4.984, 7.627], [-4.669, 4.993, 7.641], [-7.757, 4.997, 7.644], [-1.556, 3.085, 7.605], [-10.863, 3.089, 7.609], [-4.662, 3.095, 7.614], [-7.759, 3.097, 7.619], [-12.421, 2.488, 8.483], [-0.002, 0.596, 8.496], [-3.108, 2.499, 8.497], [-9.313, 2.505, 8.508], [-6.208, 2.514, 8.52], [-9.311, 0.611, 8.532], [-3.119, 0.603, 8.539], [-6.211, 0.617, 8.566], [-12.422, 4.972, 10.294], [-12.413, 3.094, 10.256], [-3.09, 3.106, 10.27], [-9.303, 3.123, 10.29], [-6.192, 3.132, 10.299], [-9.309, 5.004, 10.354], [-3.125, 5.003, 10.361], [-6.214, 5.027, 10.4], [-10.889, 0.636, 11.136], [-1.54, 0.597, 11.148], [-10.868, 2.52, 11.17], [-1.522, 2.5, 11.178], [-7.748, 2.536, 11.207], [-4.616, 2.573, 11.216], [-7.781, 0.633, 11.273], [-4.67, 0.637, 11.337], [-1.41, 0.202, 13.211], [-11.039, 0.638, 13.226], [-4.135, 4.596, 13.4], [-8.323, 1.139, 13.424], [-6.907, 3.954, 13.516], [-5.565, 1.73, 13.55], [-9.668, 3.375, 13.56], [-0.011, 2.946, 13.564], [-2.77, 2.43, 13.64], [-0.681, 1.493, 15.659], [-11.777, 4.283, 15.661], [-10.358, 2.049, 15.662], [-9.004, 4.822, 15.674], [-7.597, 2.598, 15.687], [-6.23, 0.385, 15.687], [-3.464, 0.927, 15.685], [-4.866, 3.15, 15.699], [-2.109, 3.725, 15.687], [-8.312, 1.216, 17.915], [-6.926, 3.976, 17.928], [-5.547, 1.774, 17.927], [-11.07, 0.671, 17.921], [-9.692, 3.423, 17.921], [-1.397, 0.125, 17.933], [-0.026, 2.886, 17.92], [-4.158, 4.537, 17.931], [-2.785, 2.332, 17.933], [-9.002, 4.813, 20.164], [-7.62, 2.606, 20.162], [-6.236, 0.397, 20.174], [-11.756, 4.256, 20.171], [-10.387, 2.051, 20.165], [-2.086, 3.711, 20.179], [-0.719, 1.497, 20.167], [-4.847, 3.162, 20.169], [-3.473, 0.954, 20.175]]}}], "run_times": ["structure search with the learned potential PET-MAD, 4 runs (146 to 198 atoms): 341 to 1,190 s each on 16 vCPUs (AMD EPYC, Intel Xeon).", "r²SCAN relaxation in our DFT code, 2 runs (192 to 198 atoms): 244 to 394 s each on 16 vCPUs (AMD EPYC, Intel Xeon).", "r²SCAN single point in our DFT code (192 atoms): 717 s on 16 vCPUs (AMD EPYC).", "r²SCAN single point in our DFT code (198 atoms): 136 s on 16 vCPUs (AMD EPYC)."]}